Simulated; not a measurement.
{"formula": "BaRh3B2", "space_group": "P6/mmm", "property": "optical response and colour of a metal", "method": {"name": "r²SCAN", "program": "dft", "known_error": "In our tests on 21 metals, its reflectance near 633 nm missed the measured one by 4 percentage points in the median, but by 19 to 28 in copper, TiN and AuAl₂, and in an earlier test by 38 in VN."}, "notes": ["The spectrum is that of independent particles, without local fields or spin–orbit coupling. The free electrons' damping isn't calculated, but taken as 0.1 eV. The transitions between bands are smeared by 0.1 eV, and their lifetimes, which would smooth peaks and dips, are left out.", "A reflectance is a flat surface's at normal incidence, and the colour is that of its mirror reflection in daylight. They and ε are means over polarisations. The film is free-standing and has that mean ε, and the sunlight is AM1.5G. The sphere is far smaller than the wavelength, and a value for a range is a mean over photon energy.", "The lowest plasmon is taken as the first energy at which ε₁ rises through zero with an ε₂ under 2, or under 5 if that zero is sharp. The strongest peak of energy loss can lie far higher. Over 8 eV ε₁ often grazes zero, so the plasmon can be many eV wide, and another zero could have counted. Its energy hasn't been tested against measurement."], "values": {"unscreened_plasma_energy_of_free_electrons_eV": 3.69, "least_unscreened_plasma_energy_over_polarisations_eV": 3.25, "polarisation_of_plasmon_and_onset": "along c", "lowest_plasmon_eV": 11.96, "interband_onset_eV": null, "reflectance_percent": {"450 nm": 40, "550 nm": 47, "633 nm": 52, "650 nm": 53}, "permittivity_at_633_nm": {"ε1": -0.59, "ε2": 18}, "interband_ε2": {"0.5 eV": 27, "0.75 eV": 19, "1 eV": 19, "1.25 eV": 23, "1.5 eV": 21, "2 eV": 17, "3 eV": 11, "5 eV": 6.7}, "plasmonic_quality_−ε1/ε2_at_633_nm": 0.03, "colour_CIELAB": {"L*": 74, "a*": 2, "b*": 7, "C*": 8}, "sunlight_absorbed_by_an_opaque_piece_percent": 49, "daylight_through_a_10_nm_film_percent": 30, "width_of_hyperbolic_range_eV": 0.0, "absorption_of_a_small_sphere_in_water_um2_per_um3": {"400 to 700 nm": 16, "700 to 1350 nm": 5.3}, "mean_interband_ε2_from_800_to_2500_nm": 21}, "structure": {"cell": {"a": 5.745, "c": 2.957}, "sites": [["Ba", "1a", 0, 0, 0], ["Rh", "3g", 0.5, 0, 0.5], ["B", "2c", "1/3", "2/3", 0]], "relaxed_in": "r²SCAN", "starting_structure": "a calculated one, made by putting other elements into a structure from the Materials Project or the Crystallography Open Database and relaxing it with the learned potential PET-OMat"}, "ground_state": {"method": "r²SCAN", "program": "dft", "energy_above_hull_meV_per_atom": 20, "magnetic_order": "none"}, "notes_on_the_results": {"notes": ["The free electrons' plasma energy is 3.69 eV (3.2 across c and 4.4 along c). The plasmon is given for light polarised along c, where the crystal conducts best. That polarisation's ε₁ first rises through zero at 1.16 eV, but with an ε₂ of 7.4 that is too damped to count as a plasmon. The lowest zero that is sharp, or has little loss, is the plasmon at 11.96 eV.", "Up to 8 eV, the mean ε₂ of the transitions between bands has a local peak of 26 at 1.7 eV. For light polarised along c, the ε₂ of the transitions between bands is already over 1 at 0.3 eV, the lowest energy that is looked at, so no onset is given. A clear window, in which it stays under 1 just above the plasmon, is looked for only where the plasmon lies under 5 eV.", "At 633 nm, by axis, ε is 1.5 + 16i across c and −4.7 + 22i along c. Depending on the polarisation, it reflects 48% across c and 60% along c, a contrast of 12 points.", "The absorption of a small sphere of it in water has no strong, clear peak between 0.5 and 5 eV, but rises to 48 μm² per μm³ by 5 eV. The sphere's plasmon needs ε₁ near −3.5 and a small ε₂.", "From 0.65 eV to 1.16 eV, ε₁ is negative for one polarisation and positive for another, and that is the widest of several such stretches. But to count as hyperbolic it has to be larger in size than ε₂ in both, and no such range is 0.05 eV wide. Within that stretch it comes nearest at 1.00 eV, where ε is 16 + 25i across c and −9.5 + 12i along c."]}, "run_times": {"this_property": ["r²SCAN single point with independent-particle optics (6 atoms, 960 k-points, 83 bands, k·p interpolation between the k-points): 43 s on 4 vCPUs (AMD EPYC)."]}}